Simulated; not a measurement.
{"what": "Modifying a surface, as before an etch: O replaced by S, on a rearranged form of bare β-Ga₂O₃(010)", "coverage": "10 exchanges in the cell, which is 7.3 per nm², or 5 for each (1×1) cell of the unreconstructed face", "series": "The coverage changes, through 1, 4, 7, 10 and 14 in the cell.", "method": "Plane-wave PAW DFT in our DFT code, with a smooth cutoff centred on 570 eV, a Γ-centred 2×2 mesh, a dipole correction, and Gaussian smearing of 0.02 eV, extrapolated to zero. Slabs and gases were relaxed in r²SCAN+rVV10. RPBE, rev-vdW-DF2 and HSE06 are single points on the r²SCAN+rVV10 structures and lattice, and of those only rev-vdW-DF2 has dispersion. The cell keeps the untreated lattice, so a modified layer can be strained. Energies have no zero-point, thermal or spin–orbit terms, and none is a barrier. Each slab's energy had a search for lower electronic states, spin-polarised ones included (a lighter one in HSE06). Each gas is the lowest of a few shapes, in each functional's own lowest spin, which needn't be the measured ground state.", "starting_surface": "Ga₄₈O₇₂, over 137.4 Å². The slab was cut from the bulk crystal, with 6 planes, of which the lowest 2 are held. Its back is bare and relaxed. All that, and any count in its name, describes the surface as it was first made. A further search with nothing added, on learned potentials and then in DFT, found a rearranged form, which is the start here. Its energy against the first, in eV a cell, is -1.19 in r²SCAN+rVV10, -2.11 in RPBE and -1.30 in rev-vdW-DF2. Back bonds broken: 10 Ga–O. New ones: 14 Ga–O. Atoms other than H, N, O, S and halogens that lie over 1.2 Å from the first places that they best match: 4 Ga (up to 4.7 Å). Its top, from which heights count, lies 1.4 Å above the first form's. A real surface needn't have this form.", "search": "Basin hopping with short anneals, on the learned potentials PET-MAD-XS and PET-MAD-S (1.6), which have no spin, tried 13,957 structures, with the added atoms on the surface, in its bonds and beneath it. From the lowest, 200 more were tried on another learned potential. The lowest from a search that began on the surface as it was first made was a start and a candidate too. The lowest structures at a neighbouring coverage (after a further search) were also tried here, first on a learned potential. The surface's own atoms could move, but none was added or lost beyond the exchange, which fixes only the net composition. A structure didn't count if a molecule had come off, if two like added atoms had bonded, if one lay among the held atoms, or if it stood over 6 Å above the starting top. DFT calculated 19 of them and relaxed 11, with PET-MAD-S choosing the optimiser's steps. The lowest in this cell needn't be the real surface's form, nor one that it can reach.", "known_errors": "This surface's values haven't been checked against measurements. On elemental metals, r²SCAN+rVV10 overbound 14 measured adatoms by a mean 12% of their bonds (0.41 eV), and RPBE erred by 5%. Against nine measured enthalpies of reactions among main-group gases, the bare electronic energies were off by a mean 2% (0.16 eV) in r²SCAN+rVV10, 8% in RPBE, 5% in rev-vdW-DF2 and 2% in HSE06. Against four of tungsten's fluorides, which also lack spin–orbit coupling, r²SCAN+rVV10 overbound by a mean 7% (0.9 eV). Removal energies haven't been checked against measurements, and aren't etch rates. They can jump by several eV between coverages, with how well the hole heals. Of about 1,600 whose remaining atoms another calculation also reached, a fifth were over 10% lower with the rest in its lowest known form. RPBE's removal energies can be far below the others'. In one test each on Si, TiN and HfO₂, relaxing the slabs in RPBE at its own volume raised them by 1, 5 and 19% (up to 0.65 eV), which closed under a fifth of that difference. A second search, twice as hard and from another seed, ended over 0.05 eV a cell above or below the first in 3 of 78 plain overlayers, and in 33 of 76 rebuilt layers. Those 33 differed by a median 3% of the mean reaction energy (0.04 eV), and four by over 10%. On the same structures and one k-point, VASP differed from our DFT code by a mean 0.7% in both 173 reaction energies (0.01 eV) and 100 removal energies (0.03 eV). Lower structures can still have been missed. A rebuilt layer's shift of levels depends on the structure that its search ended in, which all the methods share. In 76 such layers a second search moved it by a mean 22% (0.24 eV) in r²SCAN+rVV10, and by up to 2 eV, with a change of sign. It moved 78 plain overlayers' shifts by a mean 4%, and seven of those by 0.05 to 0.5 eV.", "lowest_structure_in_r²SCAN+rVV10": "Back bonds broken in the cell, besides those of the atoms that were exchanged: 3. Added atoms that lie beneath a neighbour: 1. Atoms other than H, N, O, S and halogens that lie over 1.2 Å from the starting places that they best match: 2 Ga (up to 1.9 Å).", "reaction_energies_eV (negative is downhill)": [{"reaction": "O(surface) + H₂S(g) → S(surface) + H₂O(g)", "mean_from_the_starting_surface": {"r²SCAN+rVV10": -0.79, "RPBE": -0.68, "rev-vdW-DF2": -0.79, "HSE06": -0.81}, "methods_on_its_sign": "they agree", "mean_from_7_to_10_in_the_cell": {"r²SCAN+rVV10": -0.39, "RPBE": -0.22, "rev-vdW-DF2": -0.4, "HSE06": -0.39}}, {"reaction": "O(surface) + 1/2 S₂(g) → S(surface) + 1/2 O₂(g)", "mean_from_the_starting_surface": {"r²SCAN+rVV10": 0.88, "RPBE": 0.91, "rev-vdW-DF2": 0.87, "HSE06": 0.86}, "methods_on_its_sign": "they agree"}], "the_modified_layer": {"about": "All in r²SCAN+rVV10, as means over each group. For the surface's own atoms, two numbers are the values before and after the modification. Bonds are judged by distance. A back bond joins two of the starting surface's atoms, other than H and terminal groups, and counts as broken once it's 25% longer or another atom has gone into it. ICOHP (more negative for a stronger covalent bond, and not a bond energy) and the bond order ICOBI come from our DFT code's own, still provisional projection, and compare only between bonds of the same elements. Bader's charges are left out where their basins are in doubt. Löwdin's depend on the projection, and show only trends.", "added_atoms": [{"atoms": "6 S, bonded to 3 Ga", "height_over_those_Å": 1.12, "Bader_charge_e": -0.87, "Löwdin_charge_e": -0.17, "S–Ga": {"length_Å": 2.341, "range_Å": [2.24, 2.64], "ICOHP_eV": -4.87, "ICOBI": 0.71}}, {"atoms": "3 S, bonded to 2 Ga", "height_over_those_Å": 1.08, "Bader_charge_e": -0.9, "Löwdin_charge_e": -0.3, "S–Ga": {"length_Å": 2.219, "range_Å": [2.18, 2.25], "ICOHP_eV": -6.51, "ICOBI": 0.94}}, {"atoms": "1 S, bonded to 3 Ga, with at least one of those over 0.6 Å above it", "height_over_those_Å": 0.37, "Bader_charge_e": -0.95, "Löwdin_charge_e": -0.19, "S–Ga": {"length_Å": 2.358, "range_Å": [2.26, 2.55], "ICOHP_eV": -4.96, "ICOBI": 0.68}}], "lowest_and_highest_added_atom_over_the_starting_top_Å": [-2.48, 0.94], "mean_distance_to_the_nearest_like_added_atom_Å": {"S": 3.53}, "the_surface's_atoms": [{"atoms": "8 Ga, bonded to 1 S of the added atoms", "rise_Å": 0.03, "Bader_charge_e": [1.96, 1.84], "change_of_Löwdin_charge_e": -0.17, "back_bonds_an_atom": {"before": 4.9, "kept": 3.9, "broken": 0.1, "lost_in_the_exchange": 0.9}, "kept_back_bonds": {"to": "O", "length_Å": [1.946, 1.944], "ICOHP_eV": [-4.79, -4.8], "ICOBI": [0.489, 0.492]}}, {"atoms": "2 Ga, bonded to 2 S of the added atoms", "rise_Å": 0.08, "Bader_charge_e": [1.94, 1.63], "change_of_Löwdin_charge_e": -0.38, "back_bonds_an_atom": {"before": 4.0, "kept": 2.0, "lost_in_the_exchange": 2.0}, "kept_back_bonds": {"to": "O", "length_Å": [1.882, 1.866], "ICOHP_eV": [-5.25, -5.32], "ICOBI": [0.544, 0.565]}}, {"atoms": "5 Ga, bonded to 3 S of the added atoms", "rise_Å": 0.43, "Bader_charge_e": [1.92, 1.49], "change_of_Löwdin_charge_e": -0.54, "back_bonds_an_atom": {"before": 4.6, "kept": 1.2, "broken": 0.4, "lost_in_the_exchange": 3.0}, "kept_back_bonds": {"to": "O", "length_Å": [1.962, 1.916], "ICOHP_eV": [-4.28, -4.73], "ICOBI": [0.45, 0.519]}}], "broken_back_bonds_in_the_cell": 3}, "levels_eV": {"about": "The edges are the highest filled and lowest empty levels on the mesh, from the vacuum over the top face. The whole slab's are often states of its untreated back, so the upper half's take only levels with a third or more of their weight above about the starting slab's middle, and can jump by 1 eV or more as a level crosses that share. They are a thin slab's, which may be surface states, and aren't the bulk's ionisation energy or electron affinity.", "edges": {"r²SCAN+rVV10": {"before": {"whole_slab": [-7.34, -5.38], "upper_half": [-7.34, -4.66]}, "after": {"whole_slab": [-6.4, -4.67], "upper_half": [-6.4, -3.71]}}, "HSE06": {"before": {"whole_slab": [-8.12, -5.04], "upper_half": [-8.12, -4.31]}, "after": {"whole_slab": [-6.84, -4.32], "upper_half": [-6.84, -3.38]}}}, "rise_of_the_vacuum_level_over_the_held_atoms'_potential": {"r²SCAN+rVV10": -0.64, "RPBE": -0.58, "rev-vdW-DF2": -0.7, "HSE06": -0.66}}, "other_structures": {"others_that_r²SCAN+rVV10_relaxed_to_within_0.01_to_0.2_eV_a_cell": 1, "some_with_other_sites_or_bonds (which needn't be the next lowest)": [{"r²SCAN+rVV10_energy_above_this_one_eV_a_cell": 0.24, "added_atoms": "5 S bonded to 2 Ga; 4 S bonded to 3 Ga; 1 S bonded to 3 Ga, with at least one of those over 0.6 Å above it. Broken bonds of the surface's own: 3. New ones: 1."}]}, "structure": {"about": "Relaxed in r²SCAN+rVV10, in Cartesian Å, and without its 60 deepest atoms.", "cell": [[11.595, 0.0, 0.0], [-2.913, 11.854, 0.0], [0.0, 0.0, 27.0]], "added": ["S 7.91 4.53 12.10", "S 6.43 7.69 11.88", "S 4.34 3.91 11.85", "S -0.96 7.25 11.78", "S 7.67 1.64 10.33", "S 8.88 10.02 10.28", "S 0.87 10.01 10.27", "S 1.98 1.96 10.25", "S 1.89 5.87 9.99", "S 10.25 3.67 8.67"], "others": ["Ga 5.82 5.48 11.49", "Ga 8.54 6.71 11.49", "Ga -1.01 8.65 10.02", "Ga 3.23 3.92 9.90", "Ga 8.41 4.13 9.90", "O 8.45 6.04 9.71", "O 5.58 6.02 9.70", "Ga 5.81 8.00 9.59", "O 5.96 9.90 9.56", "Ga 2.87 0.04 9.43", "Ga 5.58 11.65 9.35", "Ga 7.63 10.00 8.41", "Ga 0.39 5.10 8.41", "O 7.25 3.86 8.34", "O -1.27 7.86 8.27", "O 4.18 3.92 8.26", "Ga 5.72 4.92 8.26", "Ga 2.86 7.02 8.25", "O 10.02 0.02 8.24", "O 4.45 7.92 8.22", "Ga 8.70 7.01 8.21", "O 4.30 0.06 8.17", "O 7.14 8.04 8.17", "Ga 7.06 1.88 8.12", "O 1.54 0.05 8.10", "Ga 1.55 9.96 8.03", "O 4.28 11.82 8.02", "Ga 1.29 1.95 8.01", "O 1.41 8.08 7.96", "O 1.57 3.80 7.87", "O 0.06 5.92 6.77", "O 8.56 9.92 6.73", "O 8.66 5.93 6.73", "O 5.86 5.92 6.73", "O 2.90 5.96 6.72", "O 8.52 2.10 6.70", "Ga 10.07 0.98 6.69", "Ga -0.06 7.82 6.69", "O 5.86 2.04 6.68", "O 0.10 9.82 6.64", "Ga 4.32 1.04 6.63", "Ga 5.67 7.85 6.62", "Ga -1.46 10.84 6.62", "Ga 3.00 4.04 6.62", "O 0.06 1.90 6.61", "O 2.76 9.92 6.60", "Ga 8.82 4.04 6.60", "O 2.77 2.05 6.59", "O 5.88 9.76 6.55", "Ga 4.37 10.77 6.55"]}, "run_times": ["r²SCAN+rVV10 relaxation of the starting surface in our DFT code, with other functionals' single points, 2 runs (120 atoms): 892 to 924 s each on 16 vCPUs (AMD EPYC, Intel Xeon 6975P-C).", "r²SCAN+rVV10 relaxations of a gas in our DFT code, with other functionals' single points, 4 runs (2 to 3 atoms): 143 to 800 s each on 8 vCPUs (AMD EPYC).", "relaxations with the treatment undone, on the learned potential PET-MAD-S (1.6): 190 s on 16 vCPUs (AMD EPYC 9755).", "HSE06 single points in our DFT code, from r²SCAN+rVV10's states, 2 runs (120 atoms): 1,837 to 2,570 s each on 32 vCPUs (AMD EPYC 9755, Intel Xeon).", "basin hopping on the learned potentials PET-MAD-XS and PET-MAD-S (1.6), 3 runs (120 atoms): 1,609 to 3,414 s each on 16 vCPUs (AMD EPYC, Intel Xeon).", "random changes to structures, with no calculation: 11 s on 4 vCPUs (Intel Xeon).", "relaxations with a learned potential, and not DFT, 2 runs (120 atoms): 2 to 20 s each on one shared H100.", "r²SCAN+rVV10 relaxations of a coverage's candidates in our DFT code, with other functionals' single points (120 atoms): 5,933 s on 16 vCPUs (AMD EPYC 9755)."]}